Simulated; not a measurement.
{"formula": "PtS2", "space_group": "P-3m1", "property": "core-level binding energy in X-ray photoemission", "of": {"line": "S 2p3/2"}, "method": {"name": "HSE06 without the valence electrons' spin–orbit coupling, with a core electron taken out of one atom in a supercell of 54 atoms, and the valence electrons relaxed (ΔSCF)", "program": "dft", "known_error": "In our tests without moments, this calculation in HSE06 missed 25 measured lines of B to Ti by 0.45 eV on average, mostly on the low side."}, "notes": ["The hole leaves the supercell charged. The DFT code adds 0.14 eV for its periodic images, with the electrons' permittivity of 9.9 to 17.4 that it gives in r²SCAN.", "Counted from the valence band's top, an energy tells as much of that top as of the atom's charge, and a spectrum that is counted from the Fermi level would lie higher.", "The energies are the calculation's own, with no measured line to set their scale. In the supercell, the DFT code's search for a lower state of the electrons was off. Satellites, vibrations and surfaces are left out."], "caution": "The crystal's structure or ground state is in some doubt; see the notes after the results.", "structure": {"cell": {"a": 3.552, "c": 5.128}, "sites": [["Pt", "1a", 0, 0, 0], ["S", "2d", "1/3", "2/3", 0.2391]], "relaxed_in": "r²SCAN+rVV10", "starting_structure": "a calculated one from the Open Quantum Materials Database"}, "values": {"binding_energy_from_the_valence_band_top_eV": 161.32, "counted_from": "the valence band's top"}, "ground_state": {"method": "r²SCAN+rVV10", "program": "dft", "energy_above_hull_meV_per_atom": 0, "magnetic_order": "none"}, "notes_on_the_results": {"notes": ["The same calculation in plain r²SCAN gives 163.48 eV. Part of that difference is the core's own, and alike in all of the element's crystals.", "The remaining notes are on the crystal's structure and ground state.", "The crystal's relaxation began in space group C2/m with 3 atoms in the primitive cell, and ended within 0.03 Å of the higher symmetry of space group P-3m1.", "At its size, the gap in r²SCAN+rVV10 is typically 20 to 40% too narrow, by our tests, and can be under half the real one."]}, "run_times": {"this_property": ["HSE06 single point (3 atoms, 144 k-points): 6 s on 16 vCPUs (AMD EPYC).", "r²SCAN DFPT permittivity and Born charges with their ground state (3 atoms, 700 k-points, further k-points of its own for the field's response): 25 s on 4 vCPUs (AMD EPYC).", "pydefect, image-charge correction: 2 s on 4 vCPUs (AMD EPYC).", "HSE06 ΔSCF core-level binding energy from a ground state and a spin-polarised core-hole run (54 atoms, 2×2×2 k-mesh): 12 min on 32 vCPUs (AMD EPYC).", "r²SCAN+rVV10 single point (3 atoms, 144 k-points): 4 s on 4 vCPUs (AMD EPYC).", "r²SCAN single point (3 atoms, 144 k-points): 4 s on 4 vCPUs (AMD EPYC).", "r²SCAN ΔSCF core-level binding energy from a ground state and a spin-polarised core-hole run (54 atoms, 2×2×2 k-mesh): 47 s on 16 vCPUs (AMD EPYC).", "Together these used 6.9 vCPU-hours."]}}